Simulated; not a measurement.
{"series": "Fe in place of Si at the dislocations of 3C-SiC", "what_changes": "the dislocation", "about": "These values are gathered from the members' own records, and the series may have further members that aren't given here. A pair of members is compared in the methods that have both. The methods disagree on it if two put it in opposite orders, each by more than any stated margin, and it's otherwise too close to tell if one is within that margin. Signs are counted likewise. A percentage is null where the mean size is within the margin. Agreement between methods doesn't show that they're right.", "quantities": [{"quantity": "the binding energy at the best place found, with the Fermi level at mid-gap unless a note says otherwise, in eV (positive for attraction)", "methods_and_checks": ["Plane-wave PAW DFT, on periodic arrays of dislocations 1 to 4 nm apart. r²SCAN relaxed the structures, and the other methods are single points. This kind of calculation missed its small check against measurements. In Si, r²SCAN binds neutral O 44% and neutral B 90% more strongly than measured, and neutral Au 53% more weakly, though measurements average over sites. A weaker check of sites, mostly against images of nitride alloys, passed with 9 of 10: in eight cases in GaN, AlN and diamond (four from one experiment) r²SCAN puts the solute on the observed side of the core, as its size alone would, and in GaN it picks the dislocation that gathers more Al, but not the one that gathers more Mg. Binding energies in other hosts, and the charge levels, are unchecked."], "members": [{"member": "90° Shockley partial (C core; double period)", "note": "Its charge is 0 at the core and −1 in the perfect crystal.", "r²SCAN": 1.39, "HSE06": 1.26, "dielectric-dependent r²SCAN hybrid": 1.2}, {"member": "90° Shockley partial (Si core; double period)", "note": "Its charge is 0 at the core and −1 in the perfect crystal.", "r²SCAN": 1.86, "HSE06": 1.89, "dielectric-dependent r²SCAN hybrid": 1.82}, {"member": "30° Shockley partial (C core)", "note": "Its charge is 0 at the core and −1 in the perfect crystal.", "r²SCAN": 1.32, "HSE06": 1.21, "dielectric-dependent r²SCAN hybrid": 1.14}, {"member": "30° Shockley partial (Si core)", "note": "Its charge is 0 at the core and −1 in the perfect crystal.", "r²SCAN": 1.53, "HSE06": 1.57, "dielectric-dependent r²SCAN hybrid": 1.51}, {"member": "Lomer edge dislocation (C core)", "note": "Its charge is −1 at the core and −1 in the perfect crystal. Its record lists doubts.", "r²SCAN": 1.41, "HSE06": 1.5, "dielectric-dependent r²SCAN hybrid": 1.55}, {"member": "Lomer edge dislocation (Si core)", "note": "Its charge is −1 at the core and −1 in the perfect crystal. Its record lists doubts.", "r²SCAN": 1.01, "HSE06": 1.1, "dielectric-dependent r²SCAN hybrid": 1.1}, {"member": "perfect screw dislocation (glide set)", "note": "Its charge is 0 at the core and −1 in the perfect crystal.", "r²SCAN": 1.67, "HSE06": 1.54, "dielectric-dependent r²SCAN hybrid": 1.49}], "agreement": {"margin": 0.03, "all methods": {"on_each_member's_sign": {"agree": 7, "disagree": 0}, "on_each_pair's_order": {"agree": 17, "disagree": 2, "too_close_to_tell": 2}}, "HSE06 against r²SCAN": {"on_each_member's_sign": {"agree": 7, "disagree": 0}, "on_each_pair's_order": {"agree": 19, "disagree": 0, "too_close_to_tell": 2}, "mean_difference": -0.0171, "mean_absolute_difference_as_percent_of_the_mean_size": 6.1, "mean_absolute_difference_in_changes_between_members_as_percent_of_their_mean_size": 36.9}, "dielectric-dependent r²SCAN hybrid against r²SCAN": {"on_each_member's_sign": {"agree": 7, "disagree": 0}, "on_each_pair's_order": {"agree": 17, "disagree": 2, "too_close_to_tell": 2}, "mean_difference": -0.0543, "mean_absolute_difference_as_percent_of_the_mean_size": 8.2, "mean_absolute_difference_in_changes_between_members_as_percent_of_their_mean_size": 49.9}}}]}